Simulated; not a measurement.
{"formula": "La4Ge3S12", "space_group": "R3c", "property": "surface energy and band edges", "of": {"face": "(1 1 -2 0)", "termination": "S (out of LaS2), with LaS (out of LaS2) at 0.78 Å and GeS at 1.48 Å beneath it as cut"}, "method": {"name": "r²SCAN on a slab, with HSE06 for the band edges that are marked so", "program": "dft", "known_error": "In our tests on ten faces, ionisation energies were on average 0.4 eV off in HSE06 and 0.8 in r²SCAN, and up to 1.1 and 1.7 too low (MgO), and seven faces' affinities 0.3 and 0.4 eV off on average, and up to 0.9 and 1.2; the surface energy is untested."}, "notes": ["The band edges are the crystal's own, and leave out the face's states in the gap.", "The cut isn't flat, but goes round some atoms.", "The slab is bare and stoichiometric. A learned potential (PET-OMat) chose its cut and starting positions, from which r²SCAN relaxed it, with its middle held. A reconstruction may have been missed.", "The remaining notes are on the crystal's structure and ground state.", "The gap in r²SCAN is typically 20 to 30% too narrow, by our tests."], "caution": "Some of these results are doubtful; see the notes after them.", "values": {"surface_energy_J_per_m2": 0.49, "ionisation_energy_eV": 6.41, "electron_affinity_eV": 4.07, "ionisation_energy_hse06_eV": 6.82, "electron_affinity_hse06_eV": 3.8, "gap_at_face_eV": 1.95, "filled_surface_states_above_valence_top_eV": 0.4, "tensile_surface_stress_averaged_over_directions_N_per_m": 1.2, "outer_atoms_move_out_from_slab_middle_A": {"S": 0.04}}, "structure": {"cell": {"a": 19.599, "c": 8.142}, "sites": [["La", "6a", 0, 0, 0], ["La", "18b", 0.0032, 0.2311, 0.2056], ["Ge", "18b", 0.1462, 0.4667, 0.3222], ["S", "18b", 0.0633, 0.3946, 0.5182], ["S", "18b", 0.0857, 0.2011, 0.501], ["S", "18b", 0.1242, 0.0606, 0.7506], ["S", "18b", 0.1539, 0.3794, 0.1645]], "relaxed_in": "r²SCAN", "starting_structure": "a calculated one from the Materials Project", "slab": {"atoms": 114, "thickness_A": 29.4, "surface_cell": {"a": 8.14, "b": 11.64, "gamma": 76.5}}}, "ground_state": {"method": "r²SCAN", "program": "dft", "energy_above_hull_meV_per_atom": 0, "magnetic_order": "none"}, "notes_on_the_results": {"notes": ["The cut breaks 8.7 La–S (2.90 to 2.95 Å) bonds per nm², besides 4.3 La–S (3.79 Å) contacts, for the two new faces together.", "Another cut of this face, which the learned potential puts about as low or lower, wasn't calculated to the end or failed a check."]}, "run_times": {"this_property": ["The learned potential PET-OMat, first guess at the structure, which DFT may not use (38 atoms): 9 s on 4 vCPUs (AMD EPYC).", "The learned potential PET-OMat, screening and relaxations of candidate slabs, 6 runs: from 87 s (at most 128 atoms, 1 face) to 8.2 min (at most 128 atoms, 11 faces) on 16 vCPUs (AMD EPYC), summing to 22 min.", "r²SCAN relaxation in a fixed cell, 7 runs (cell with vacuum): from 40 s (76 atoms, 4 k-points, 5 steps) to 2.1 min (114 atoms, 4 k-points, 8 steps) on 16 vCPUs (AMD EPYC), summing to 9.5 min.", "r²SCAN single point, 30 runs: from 22 s (76 atoms, 4 k-points, cell with vacuum) to 8.1 min (114 atoms, 25 k-points, cell with vacuum) on 16 vCPUs (AMD EPYC), summing to 71 min.", "r²SCAN single point, 3 runs (38 atoms): from 44 s (16 k-points) to 58 s (18 k-points) on 4 vCPUs (AMD EPYC), summing to 2.6 min.", "r²SCAN single point (190 atoms, 15 k-points, cell with vacuum): 4.0 min on 32 vCPUs (AMD EPYC).", "r²SCAN single point with band energies, 4 runs: from 13 s (38 atoms, 3×3×3 k-mesh, bands at 1 k-point) to 5.1 min (114 atoms, 6 k-points, bands at 17 k-points, cell with vacuum) on 16 vCPUs (AMD EPYC), summing to 13 min.", "HSE06 single point with band energies (38 atoms, 3×3×3 k-mesh, bands at 2 k-points): 1.7 min on 32 vCPUs (AMD EPYC).", "HSE06 single point, 2 runs (76 atoms, cell with vacuum): 2.5 min (2 k-points) and 3.3 min (4 k-points) on 16 vCPUs (AMD EPYC).", "Together these used 36 vCPU-hours.", "These runs were for 10 cuts of its faces together."]}}